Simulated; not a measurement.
{"formula": "Nd2Ni7P4", "space_group": "Pmn2_1", "property": "plasma frequency and Fermi velocity", "method": {"name": "r²SCAN", "program": "Our DFT code and BoltzTraP2 26.3.1", "known_error": "In our tests on 28 metals, its plasma frequencies missed the measured ones by 13% in the median and were mostly too high, most of all in the magnets Fe and FeSn, at 1.7 and 2.6 times the measured."}, "notes": ["BoltzTraP2 interpolated the bands from 285 irreducible k-points. The sums over the Fermi surface are at 300 K, without spin–orbit coupling. The plasma frequency is Drude's, unscreened. All electrons are taken to have one mean free path λ, which isn't calculated. Correlations that make electrons heavier are left out.", "The remaining notes are on the crystal's structure and ground state.", "Nd is calculated as trivalent, with its 4f electrons held in the core, so their moment and levels are left out. Its PAW file is pslibrary's, regenerated with an added f projector that was set by agreement with VASP."], "structure": {"cell": {"a": 3.743, "b": 9.188, "c": 10.399}, "sites": [["Nd", "2a", 0, 0.0612, 0], ["Nd", "2a", 0, 0.4364, 0.2156], ["Ni", "2a", 0, 0.0623, 0.6959], ["Ni", "2a", 0, 0.095, 0.3034], ["Ni", "2a", 0, 0.3052, 0.7908], ["Ni", "2a", 0, 0.4172, 0.5196], ["Ni", "2a", 0, 0.6815, 0.4753], ["Ni", "2a", 0, 0.725, 0.8887], ["Ni", "2a", 0, 0.7464, 0.1188], ["P", "2a", 0, 0.1844, 0.5049], ["P", "2a", 0, 0.4768, 0.9328], ["P", "2a", 0, 0.8164, 0.6899], ["P", "2a", 0, 0.8418, 0.3054]], "relaxed_in": "r²SCAN", "starting_structure": "a measured one from the Crystallography Open Database"}, "values": {"plasma_frequency_eV": 1.97, "rms_fermi_velocity_1e5_m_per_s": 1.84, "resistivity_times_mean_free_path_1e-16_ohm_m2": 25.6, "lowest_plasma_frequency_eV": 1.61, "highest_plasma_frequency_eV": 2.24, "resistivity_times_mean_free_path_along_best_axis_1e-16_ohm_m2": 20.1, "resistivity_times_mean_free_path_along_worst_axis_1e-16_ohm_m2": 34.9}, "ground_state": {"method": "r²SCAN", "program": "our DFT code", "energy_above_hull_meV_per_atom": 0, "magnetic_order_without_4f_moments": "none"}, "notes_on_the_results": {"notes": ["The plasma frequency is 2.24 eV along a, 2.02 along c and 1.61 along b, with a root mean square of 1.97. On their own k-mesh, these sums have 0.60 states per eV and atom at the Fermi level.", "The resistivity times λ is 20.1 × 10⁻¹⁶ Ω m² along a, 25.8 along c and 34.9 along b, with a harmonic mean of 25.6."]}, "run_times": {"this_property": ["Our DFT code, r²SCAN single point with band energies, 5 runs (26 atoms, 126 k-points): from 33 s (bands at 117 k-points) to 2.4 min (bands at 285 k-points) on 16 vCPUs (AMD EPYC), summing to 8.0 min.", "BoltzTraP2, band interpolation and Boltzmann transport, 3 runs (26 atoms, 13 bands): from 3 s (50 irreducible k-points) to 4 s (117 irreducible k-points) on 4 vCPUs (Intel Xeon), summing to 10 s.", "Together these used 2.1 vCPU-hours."]}}